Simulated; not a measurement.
{"formula": "HfAgZn14", "space_group": "Amm2", "property": "optical response and colour of a metal", "method": {"name": "r²SCAN", "program": "dft", "known_error": "In our tests on 21 metals, its reflectance near 633 nm missed the measured one by 4 percentage points in the median, but by 19 to 28 in copper, TiN and AuAl₂, and in an earlier test by 38 in VN."}, "notes": ["The spectrum is that of independent particles, without local fields or spin–orbit coupling. The free electrons' damping isn't calculated, but taken as 0.1 eV. The transitions between bands are smeared by 0.1 eV, and their lifetimes, which would smooth peaks and dips, are left out.", "A reflectance is a flat surface's at normal incidence, and the colour is that of its mirror reflection in daylight. They and ε are means over polarisations. The film is free-standing and has that mean ε, and the sunlight is AM1.5G. The sphere is far smaller than the wavelength, and a value for a range is a mean over photon energy. The dip is the lowest clear local minimum from 390 to 750 nm, and its place is only rough.", "The lowest plasmon is taken as the first energy at which ε₁ rises through zero with an ε₂ under 2, or under 5 if that zero is sharp. The strongest peak of energy loss can lie far higher. Over 8 eV ε₁ often grazes zero, so the plasmon can be many eV wide, and another zero could have counted. Its energy hasn't been tested against measurement."], "structure": {"cell": {"a": 8.428, "b": 6.283, "c": 9.162}, "sites": [["Hf", "2a", 0, 0, 0], ["Ag", "2a", 0, 0, 0.4391], ["Zn", "2b", 0.5, 0, 0.414], ["Zn", "2b", 0.5, 0, 0.9815], ["Zn", "4c", 0.2456, 0, 0.2419], ["Zn", "4c", 0.2574, 0, 0.8044], ["Zn", "4d", 0, 0.205, 0.7212], ["Zn", "4e", 0.5, 0.2116, 0.7006], ["Zn", "8f", 0.2581, 0.2153, 0.5252]], "relaxed_in": "r²SCAN", "starting_structure": "a calculated one from the Alexandria database"}, "values": {"unscreened_plasma_energy_of_free_electrons_eV": 4.87, "least_unscreened_plasma_energy_over_polarisations_eV": 4.45, "polarisation_of_plasmon_and_onset": "along c", "lowest_plasmon_eV": 12.88, "interband_onset_eV": null, "reflectance_percent": {"450 nm": 72, "550 nm": 71, "633 nm": 71, "650 nm": 71}, "permittivity_at_633_nm": {"ε1": -15, "ε2": 34}, "dip_in_reflectance": {"wavelength_nm": 620, "reflectance_percent": 70}, "interband_ε2": {"0.5 eV": 121, "0.75 eV": 93, "1 eV": 68, "1.25 eV": 54, "1.5 eV": 46, "2 eV": 33, "3 eV": 17, "5 eV": 3.4}, "plasmonic_quality_−ε1/ε2_at_633_nm": 0.46, "colour_CIELAB": {"L*": 88, "a*": 0, "b*": -1, "C*": 1}, "sunlight_absorbed_by_an_opaque_piece_percent": 26, "daylight_through_a_10_nm_film_percent": 12, "width_of_hyperbolic_range_eV": 0.0, "absorption_of_a_small_sphere_in_water_um2_per_um3": {"400 to 700 nm": 8.2, "700 to 1350 nm": 2.7}, "mean_interband_ε2_from_800_to_2500_nm": 73}, "ground_state": {"method": "r²SCAN", "program": "dft", "energy_above_hull_meV_per_atom": 77, "magnetic_order": "none"}, "notes_on_the_results": {"notes": ["The free electrons' plasma energy is 4.87 eV (4.4 along a, 4.8 along b and 5.3 along c). The plasmon is given for light polarised along c, where the crystal conducts best. With the transitions between bands, the lowest plasmon lies at 12.88 eV, where that polarisation's ε₁ rises through zero and ε₂, with the free electrons' part, is 0.88.", "For light polarised along c, the ε₂ of the transitions between bands is already over 1 at 0.3 eV, the lowest energy that is looked at, so no onset is given. A clear window, in which it stays under 1 just above the plasmon, is looked for only where the plasmon lies under 5 eV.", "At 633 nm, depending on the polarisation, it reflects 68% along a, 76% along b and 68% along c, a contrast of 9 points by the unrounded values.", "The absorption of a small sphere of it in water has no strong, clear peak between 0.5 and 5 eV, but rises to 84 μm² per μm³ by 5 eV. The sphere's plasmon needs ε₁ near −3.5 and a small ε₂."]}, "run_times": {"this_property": ["r²SCAN single point with independent-particle optics (16 atoms, 256 k-points, 189 bands, k·p interpolation between the k-points): 4.1 min on 4 vCPUs (Intel Xeon)."]}}